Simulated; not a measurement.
{"formula": "Cs2CeMg3Cl12", "space_group": "R-3m", "property": "refractive index and optical absorption", "method": {"name": "r²SCAN+rVV10 by independent particles, moved to HSE06's gap, without excitons, local fields, phonons or spin–orbit coupling", "program": "dft", "known_error": "In our tests on 54 crystals with direct gaps over 1.2 eV, it missed the refractive index measured below the gap by 3% on average, while Abbe numbers were about a quarter too high, and absorption near the edge was often only half the measured."}, "notes": ["The onsets share the error of HSE06's gap. In our three tests on gaps that end in an empty f level, HSE06 without spin–orbit coupling lay 0 to 1.1 eV above the measured optical gap.", "Coordinates of k are in the reciprocal axes of the conventional cell."], "caution": "Some of these results are doubtful; see the notes after them.", "values": {"refractive_index_at_long_wavelengths": 1.69, "electronic_permittivity": 2.86, "refractive_index_at_589_nm": 1.76, "birefringence_at_long_wavelengths": 0.006, "birefringence_at_589_nm": 0.0, "abbe_number": null, "onset_of_direct_absorption_at_1_per_μm_eV": 2.63, "onset_above_band_gap_eV": 0.38, "onset_of_direct_absorption_at_10_per_μm_eV": 3.19, "direct_absorption_at_589_nm_per_μm": 0, "efficiency_of_an_ideal_solar_cell_0.5_μm_thick_by_direct_absorption_percent": 9.6}, "structure": {"cell": {"a": 9.079, "c": 23.893}, "sites": [["Cs", "6c", 0, 0, 0.4105], ["Ce", "3a", 0, 0, 0], ["Mg", "9d", 0.5, 0, 0.5], ["Cl", "18h", 0.1326, 0.8674, 0.1833], ["Cl", "18h", 0.1411, 0.8589, 0.9412]], "relaxed_in": "r²SCAN+rVV10", "starting_structure": "a calculated one from the Alexandria database"}, "ground_state": {"method": "r²SCAN+rVV10", "program": "dft", "energy_above_hull_meV_per_atom": 101, "magnetic_order": "none"}, "notes_on_the_results": {"notes": ["Every transition is moved up by 1.29 eV, which makes the least direct gap 2.25 eV, as in HSE06. That is also its band gap.", "The transition across r²SCAN+rVV10's least direct gap, at a point near k = (0.33, 0.33, 0), is forbidden or nearly so: its Kane energy 2|p|²/m is under 0.01 eV. No transition at that point up to 3.0 eV higher has a mean Kane energy of 1 eV.", "Direct absorption that is under 1 per μm, but can still matter in a thick piece, begins at the least direct gap of 2.25 eV.", "The polarisations' onsets lie close together: their spread, from where one reaches 1 per μm to where all do, is 0.04 eV.", "Up to 9 eV, the mean ε₂, smoothed by 0.1 eV, has 6 peaks, of which the lowest in energy and the most prominent are 1.3 at 3.3 eV, 0.91 at 5.1 eV, 0.68 at 7.0 eV and 1.7 at 8.0 eV.", "The index rises by 0.1055 from 656 to 486 nm, for an Abbe number of 7.2, which doesn't count, since the crystal absorbs at or near those wavelengths.", "Sunlight (AM1.5G) offers 9.7 mA/cm² above the band gap of 2.25 eV, of which a film 500 nm thick on a mirror, with no reflection at its front, absorbs 5.4. With only the radiative loss of a perfect absorber with that gap, a film's efficiency would be 9.6%. That is as uncertain as the absorption near the edge.", "The shift exceeds the gap that it corrects, so the strength of the absorption near the edge is uncertain. r²SCAN+rVV10 misplaces the f levels of Ce, so the transitions from or to them are unreliable.", "Spin–orbit coupling, which is left out, narrows the band gap by 0.08 eV, and may move the onsets by as much.", "The remaining notes are on the crystal's structure and ground state.", "At its size, the gap in r²SCAN+rVV10 is typically 20 to 40% too narrow, by our tests, and can be under half the real one."]}, "run_times": {"this_property": ["HSE06 single point with band energies (18 atoms, 3×3×3 k-mesh, bands at 3 k-points): 3.3 min on 16 vCPUs (Intel Xeon).", "r²SCAN+rVV10 single point with independent-particle optics (18 atoms, 4×4×4 k-mesh, 183 bands, k·p interpolation between the k-points): 1.9 min on 4 vCPUs (Intel Xeon).", "r²SCAN+rVV10 single point with independent-particle optics (18 atoms, 4×4×4 k-mesh, 1 k-point for the optics, 42 empty bands): 1.8 min on 4 vCPUs (Intel Xeon).", "Together these used 67 vCPU-minutes."]}}